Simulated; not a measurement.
{"formula": "Sr3ZnIrO6", "space_group": "C2/c", "property": "core-level shift in X-ray photoemission", "of": {"line": "Ir 4f", "reference": "iridium, in space group 225"}, "method": {"name": "r²SCAN without spin–orbit coupling, with a core electron taken out of one atom in a supercell of 88 atoms, and the valence electrons relaxed (ΔSCF). Our own script subtracts the reference crystal's result", "program": "VASP 6.6.1, with our DFT code and pydefect 0.10.1 for a charged supercell's images", "known_error": "Our only tests on magnets were ten lines of Fe, Co, Ni, NiO, Co₃Sn₂S₂, CuBi₂O₄ and VN (to which r²SCAN gives moments), of which divalent Cu's lay 1.5 eV below the measured one, and the others from 0.7 below to 0.4 above, while in ionic oxides without moments most lines were about 1 eV too high."}, "notes": ["The hole leaves the supercell charged. The screening part includes a correction of +0.31 eV for its periodic images, with the electrons' permittivity of 5.4 to 8.6 that our DFT code gives in PBEsol+U.", "Counted from the valence band's top, as the known error's measurements of such crystals are too, a shift tells as much of that top as of the atom's charge. Counted from the Fermi level, as most spectra are, the line would lie higher by up to that top's real distance from the conduction band. The top is r²SCAN's, whose error differs between kinds of state, so a small shift between two crystals with unlike tops may be the functional's.", "A positive shift is a higher binding energy than the reference's. The initial-state part is from the level's depth in the ground state, and the screening part is positive where the hole is screened less well than in the reference. Satellites, vibrations and surfaces are left out.", "The level's depth is from the crystal's own cell, and the screening part from two runs of the supercell with the same settings, with the hole and without. There the hole's atom is a species of its own, and the others may have softer PAW files.", "The reference was calculated at its measured structure.", "The remaining notes are on the crystal's structure and ground state.", "The ground state's two gaps alone don't show whether spin–orbit coupling has inverted the bands.", "The magnetic orders were compared without spin–orbit coupling, which is strong on Ir, and can change which is lowest.", "r²SCAN can choose the wrong magnetic order, or give one to a crystal that really has none."], "caution": "Some of these results are doubtful; see the notes after them.", "values": {"binding_energy_shift_eV": null, "counted_from": "the valence band's top", "reference_counted_from": "the Fermi level"}, "structure": {"cell": {"a": 9.481, "b": 9.604, "c": 6.592, "beta": 92.91}, "sites": [["Sr", "4e", 0, 0.1135, 0.25], ["Sr", "8f", 0.1804, 0.4316, 0.3852], ["Zn", "4e", 0, 0.7463, 0.25], ["Ir", "4c", 0.25, 0.25, 0], ["O", "8f", 0.0564, 0.3447, 0.0268], ["O", "8f", 0.1286, 0.0899, 0.903], ["O", "8f", 0.2339, 0.3197, 0.7148]], "relaxed_in": "r²SCAN", "starting_structure": "a calculated one from the Materials Project"}, "ground_state": {"method": "r²SCAN", "program": "our DFT code", "energy_above_hull_meV_per_atom": 0, "magnetic_order": "ferromagnetic"}, "notes_on_the_results": {"notes": ["Without any hole, VASP's electrons ended with other moments or a much narrower gap, and so not in the crystal's own state. These numbers are that other state's, and aren't counted as this crystal's values.", "These are the figures that aren't counted. Ir: 61.31 eV, which is 0.51 higher than in iridium: +0.13 from the level's depth in the ground state, and +0.38 from the screening of the hole.", "The spins were started in the crystal's ferromagnetic order. The reference, iridium, is calculated with no moments allowed, so any shift includes what the moments themselves do. The calculated moment on Ir, if it is real, would split the line into a multiplet. That is left out, since the level is averaged over both spins, so a spectrum's tallest peak may lie elsewhere.", "The remaining notes are on the crystal's structure and ground state.", "The crystal's relaxation began in space group R-3c with 22 atoms in the primitive cell, and didn't keep that symmetry.", "Without a U, the gap in r²SCAN of a compound with moments on an open d shell can be several times too narrow."]}, "run_times": {"this_property": ["Our DFT code, PBEsol+U DFPT permittivity and Born charges with their ground state (44 atoms, 60 k-points, further k-points of its own for the field's response, spin-polarised): 10 min on 16 vCPUs (AMD EPYC).", "pydefect, image-charge correction: 2 s on 4 vCPUs (AMD EPYC).", "Its runs, timed or not, include those on its reference."]}}